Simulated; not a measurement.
{"formula": "AgPbPuO5", "space_group": "C2/c", "property": "effective masses", "method": {"name": "r²SCAN without spin–orbit coupling or phonons, as the bare bands' conductivity masses, averaged over each edge's carriers at 300 K", "program": "The DFT code and BoltzTraP2 26.3.1"}, "notes": ["A carrier's mass is the harmonic mean over directions.", "The distance to the next band is the least at one k-point, among the states within 0.1 eV of the edge.", "The moments are held in their order, which a real crystal may have lost at 300 K. Another order, even of nearly the same energy, can halve or double a heavy mass.", "In reality an actinide's 5f bands are much changed by spin–orbit coupling and by correlation, which are left out, so the figures for any edge that is made of them are only a rough guide.", "Coordinates of k are in the reciprocal axes of the conventional cell.", "The remaining notes are on the crystal's structure and ground state.", "A partly filled 5f shell has several states in r²SCAN, and a calculation can end in one that is up to 0.1 eV per atom above the lowest, with another gap and another ranking of the magnetic orders.", "r²SCAN puts the filled 5f levels of plutonium too high and the empty ones too low, so the real gap may be much wider than r²SCAN's, as it was by 1.5 to 2 eV in our tests of three dioxides.", "With spin–orbit coupling a gap in r²SCAN is usually too narrow, so it needn't be nearer the real one than the gap without.", "r²SCAN can choose the wrong magnetic order, or give one to a crystal that really has none."], "caution": "Some of these results are doubtful; see the notes after them.", "structure": {"cell": {"a": 7.672, "b": 9.823, "c": 7.788, "beta": 113.35}, "sites": [["Ag", "4e", 0, 0.0067, 0.25], ["Pb", "4e", 0, 0.4553, 0.25], ["Pu", "4c", 0.25, 0.25, 0], ["O", "4e", 0, 0.6963, 0.25], ["O", "8f", 0.0973, 0.1984, 0.1171], ["O", "8f", 0.2175, 0.4514, 0.0664]], "relaxed_in": "r²SCAN", "starting_structure": "a calculated one from the Alexandria database"}, "values": {"electron_mass_mₑ": 5.7, "electron_masses_by_direction_mₑ": {"at 10° from [101]": 3.4, "at 11° from [10−1]": 4.9, "along b": 41}, "electron_density_of_states_mass_mₑ": 7.5, "effective_density_of_conduction_states_at_300_K_per_cm3": 5.2e+20, "conduction_bottom_at": "zone-boundary point k = (0.5, 0.5, −0.5)", "distance_to_the_next_conduction_band_of_its_spin_eV": 0.03, "hole_mass_mₑ": 3.1, "hole_masses_by_direction_mₑ": {"at 8° from [101]": 1.5, "along b": 4.2, "at 9° from [10−1]": 13}, "hole_density_of_states_mass_mₑ": 5.8, "effective_density_of_valence_states_at_300_K_per_cm3": 3.5e+20, "valence_top_at": "Γ", "distance_to_the_next_valence_band_of_its_spin_eV": 0.24}, "ground_state": {"method": "r²SCAN", "program": "dft", "energy_above_hull_meV_per_atom": 67, "magnetic_order": "antiferromagnetic"}, "notes_on_the_results": {"notes": ["The gap of these bands, 1.05 eV, is well under HSE06's, 2.04, so their edges may be other states than the real ones, or have other shapes.", "The remaining notes are on the crystal's structure and ground state.", "The ground state's moments on plutonium are the spins alone, without the orbital moments that spin–orbit coupling brings. The real moments on plutonium, and their order, may be quite different, or they may vanish."], "on_the_method": {"known_error": "We have no test on magnets or on bands as narrow as its electrons' and holes', whose masses depend strongly on the functional, and whose real carriers often hop as small polarons."}}, "run_times": {"this_property": ["r²SCAN single point with band energies, 5 runs (16 atoms, 144 k-points, spin-polarised): from 85 s (bands at 121 k-points) to 2.9 min (bands at 296 k-points) on 16 vCPUs (Intel Xeon), summing to 11 min.", "BoltzTraP2, band interpolation and Boltzmann transport (16 atoms, 14 bands, 500 irreducible k-points): 12 s on 4 vCPUs (Intel Xeon).", "Together these used 3.0 vCPU-hours."]}}